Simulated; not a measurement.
{"material": "amorphous Hf₆₃Ti₁₉Al₁₈ oxide", "nominal_atomic_percent": {"Al": 6.19, "Hf": 21.65, "O": 65.64, "Ti": 6.53}, "how_its_cells_were_made": "The learned potential PET-MAD-S 1.6 cooled 6 melts of about 99 atoms (starting temperature 3900 to 4400 K) at 85 to 97 K/ps, with its pressure corrected to DFT's, to 45% of their starting temperature, and then to 300 K in a few ps. VASP, in r²SCAN+rVV10 without spin, then relaxed each glass's atoms and volume at 0 K. Springs kept the hot anions from pairing. So fast a quench leaves more disorder than a real glass has, and the composition may really crystallise or unmix.", "cell": "Number 1 of 6. One cell's values scatter about the glass's.", "atoms_in_the_cell": {"Al": 6, "Hf": 22, "O": 67, "Ti": 7}, "structure": {"method": "A learned potential's quench, last relaxed in r²SCAN+rVV10 by our DFT code.", "cubic_cell_side_angstrom": 10.599, "positions_angstrom": {"Al": [[2.73, 2.32, 8.85], [7.58, 1.21, 3.82], [0.95, 8.16, 5.12], [6.12, 8.88, 3.13], [9.83, 8.47, 0.22], [9.53, 5.86, 5.88]], "Hf": [[4.46, 0.95, 3.42], [2.33, 0.1, 6.51], [6.47, 3.36, 9.72], [3.09, 3.39, 5.64], [4.83, 0.69, 10.48], [6.31, 4.7, 6.61], [3.82, 7.32, 6.77], [10.6, 0.7, 9.01], [7.98, 0.13, 0.9], [9.12, 6.79, 2.98], [1.63, 5.4, 8.38], [1.48, 5.95, 1.01], [2.18, 9.01, 9.19], [2.23, 2.74, 1.83], [4.6, 5.98, 9.62], [0.28, 10.22, 3.1], [5.51, 1.37, 6.86], [6.19, 6.32, 1.61], [10.19, 3.18, 3.74], [10.1, 3.42, 10.55], [6.46, 8.83, 9.28], [9.06, 0.66, 6.16]], "O": [[7.85, 5.22, 2.27], [9.36, 0.65, 4.15], [2.13, 7.27, 8.12], [1.98, 9.79, 2.15], [0.75, 1.7, 2.76], [9.28, 2.81, 5.74], [2.01, 7.72, 0.17], [10.19, 2.75, 8.61], [10.17, 6.99, 1.21], [0.43, 1.2, 6.84], [8.78, 9.26, 5.97], [2.72, 4.67, 2.16], [7.04, 6.93, 10.24], [7.09, 10.48, 2.77], [10.43, 7.4, 6.32], [7.29, 4.37, 4.88], [4.58, 7.17, 0.68], [3.82, 1.52, 1.46], [6.67, 1.74, 0.29], [9.47, 1.43, 0.09], [0.41, 9.59, 10.08], [1.24, 9.95, 4.96], [3.75, 5.44, 7.66], [3.36, 9.3, 7.37], [3.58, 9.7, 10.5], [1.63, 2.6, 10.43], [0.17, 5.01, 6.93], [6.02, 2.13, 3.49], [6.23, 9.03, 4.89], [5.09, 3.23, 5.92], [6.15, 9.85, 0.4], [7.13, 1.02, 5.61], [3.44, 1.76, 7.1], [7.59, 8.05, 7.77], [5.09, 7.24, 3.18], [2.78, 5.26, 10.12], [9.6, 7.31, 9.07], [4.58, 9.66, 2.57], [9.59, 9.68, 1.68], [3.17, 2.45, 3.8], [5.74, 6.64, 6.17], [5.3, 4.83, 2.85], [2.1, 0.62, 8.78], [2.46, 7.09, 2.52], [10.0, 5.23, 4.19], [0.34, 5.16, 9.93], [1.11, 3.16, 5.15], [8.26, 5.49, 7.16], [2.0, 3.5, 7.7], [8.34, 9.25, 10.19], [6.71, 2.78, 7.78], [4.18, 0.38, 5.3], [6.26, 5.19, 8.58], [8.32, 4.35, 9.97], [8.27, 6.87, 4.89], [5.69, 0.06, 8.48], [0.25, 4.02, 1.81], [9.0, 10.57, 8.07], [0.7, 9.46, 7.61], [8.37, 2.63, 2.96], [4.89, 7.74, 8.63], [5.59, 4.7, 0.31], [3.41, 5.2, 4.94], [2.56, 7.58, 5.3], [10.53, 8.16, 3.68], [4.43, 2.44, 9.44], [7.43, 7.83, 2.38]], "Ti": [[3.21, 8.62, 1.57], [7.2, 7.95, 5.86], [0.1, 3.15, 6.83], [8.16, 6.04, 9.01], [3.74, 5.92, 3.33], [6.85, 3.9, 3.27], [9.64, 8.6, 7.57]]}}, "density": {"method": "The volume that VASP's r²SCAN+rVV10 gave after the learned potential's quench.", "known_error": "It was 4% from the measured density (root mean square) in 45 oxide glasses and dense films.", "g_per_cm3": 7.66}, "thermal_conductivity": {"method": "Calculated by the harmonic theory of Allen and Feldman, in r²SCAN+rVV10 without spin, by our plane-wave PAW DFT code. That relaxed the cell's atoms again at its volume, to 0.003 eV/Å, and found its force constants by perturbation theory, at 500 eV and Γ. They were interpolated to 4×4×4 wavevectors, with the long-ranged forces of the Born charges. A mode's diffusivity sums its couplings to the others by the heat flux, and we gave that sum's delta function a Gaussian's standard deviation of 1.2 meV, which is four spacings of the lower half of the modes. The modes have Bose–Einstein statistics, and the structure is frozen at every temperature. Anharmonicity, the long free paths of sound waves, any electrons' heat and a film's interfaces are left out.", "known_error": "It usually reads low, and it failed its check on films. For about 55 bulk oxide glasses at room temperature, it gave a median 0.8 of the measured value, and 0.65 to 1.1 for eight in ten. About a quarter of those were measured as diffusivities, which we multiplied by our own heat capacities. For 19 oxide and nitride films the median was 0.8 too, but that range was 0.5 to 1.6, and it predicted the changes between one laboratory's films no better than assuming none. In–Zn and In–Ga–Zn oxides read 0.45 to 0.75, and no oxide of Hf or Zr could be checked. Other temperatures are nearly unchecked, and the cold values can be much lower still, as Si₃N₄'s was at 100 K.", "at_300_k_w_per_m_k": 0.875, "along_x_y_and_z_at_300_k_w_per_m_k": [0.851, 0.913, 0.862], "by_temperature_w_per_m_k": {"100 K": 0.386, "150 K": 0.559, "200 K": 0.697, "250 K": 0.8, "300 K": 0.875, "400 K": 0.97, "500 K": 1.02, "600 K": 1.06}}, "dielectric_response": {"method": "Perturbation theory in r²SCAN+rVV10 by our DFT code, on a shifted 2×2×2 mesh, with the ions' part from the harmonic modes at Γ. One soft mode can dominate that part in a cell.", "known_error": "These weren't themselves checked against measurements. In 356 oxide cells both constants were a median 2% above those of a method in VASP, whose static constant erred by about 25% against measured oxides. That one was 1.6 to 1.8 times too high for five of nine films with much La or Zr, and only 0.4 to 0.6 of the four highest measured constants, those of Nb₂O₅, SrTa₂O₆, LaLuO₃ and a bismuth borate.", "electronic_dielectric_constant": 4.42, "static_dielectric_constant": 20.5, "mean_born_charges_e": {"Al": 3.18, "Hf": 5.08, "O": -2.45, "Ti": 4.81}}, "run_times": ["r²SCAN+rVV10 relaxation, perturbation theory with a field and Allen–Feldman sums in our DFT code (102 atoms): 790 s on 16 vCPUs (AMD EPYC)."]}